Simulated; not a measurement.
{"formula": "SrMgPt2Al", "space_group": "I-4m2", "property": "optical response and colour of a metal", "method": {"name": "r²SCAN", "program": "dft", "known_error": "In our tests on 21 metals, its reflectance near 633 nm missed the measured one by 4 percentage points in the median, but by 19 to 28 in copper, TiN and AuAl₂, and in an earlier test by 38 in VN."}, "notes": ["The spectrum is that of independent particles, without local fields or spin–orbit coupling. The free electrons' damping isn't calculated, but taken as 0.1 eV. The transitions between bands are smeared by 0.1 eV, and their lifetimes, which would smooth peaks and dips, are left out.", "A reflectance is a flat surface's at normal incidence, and the colour is that of its mirror reflection in daylight. They and ε are means over polarisations. The film is free-standing and has that mean ε, and the sunlight is AM1.5G. The sphere is far smaller than the wavelength, and a value for a range is a mean over photon energy.", "The lowest plasmon is taken as the first energy at which ε₁ rises through zero with an ε₂ under 2, or under 5 if that zero is sharp. The strongest peak of energy loss can lie far higher. Over 8 eV ε₁ often grazes zero, so the plasmon can be many eV wide, and another zero could have counted. Its energy hasn't been tested against measurement."], "values": {"unscreened_plasma_energy_of_free_electrons_eV": 5.31, "least_unscreened_plasma_energy_over_polarisations_eV": 5.18, "polarisation_of_plasmon_and_onset": "none, as they are those of the mean ε", "lowest_plasmon_eV": 12.23, "interband_onset_eV": null, "reflectance_percent": {"450 nm": 45, "550 nm": 59, "633 nm": 60, "650 nm": 60}, "permittivity_at_633_nm": {"ε1": -6.9, "ε2": 13}, "interband_ε2": {"0.5 eV": 44, "0.75 eV": 38, "1 eV": 25, "1.25 eV": 24, "1.5 eV": 22, "2 eV": 13, "3 eV": 8.6, "5 eV": 3.8}, "plasmonic_quality_−ε1/ε2_at_633_nm": 0.51, "colour_CIELAB": {"L*": 81, "a*": -1, "b*": 13, "C*": 13}, "sunlight_absorbed_by_an_opaque_piece_percent": 36, "daylight_through_a_10_nm_film_percent": 37, "width_of_hyperbolic_range_eV": 0.0, "absorption_of_a_small_sphere_in_water_um2_per_um3": {"400 to 700 nm": 25, "700 to 1350 nm": 6.1}, "mean_interband_ε2_from_800_to_2500_nm": 30}, "structure": {"cell": {"a": 4.225, "c": 11.505}, "sites": [["Sr", "2a", 0, 0, 0], ["Mg", "2c", 0, 0.5, 0.25], ["Pt", "4e", 0, 0, 0.3809], ["Al", "2d", 0, 0.5, 0.75]], "relaxed_in": "r²SCAN", "starting_structure": "a calculated one from the Open Quantum Materials Database"}, "ground_state": {"method": "r²SCAN", "program": "dft", "energy_above_hull_meV_per_atom": 5, "magnetic_order": "none"}, "notes_on_the_results": {"notes": ["The free electrons' plasma energy is 5.31 eV (5.2 across c and 5.6 along c). The mean ε₁ first rises through zero at 7.07 eV, but with an ε₂ of 2.1 that is too damped to count as a plasmon. With such a loss a zero counts only if its width is under a fifth of its energy, and this one's width is 2.09 eV. The lowest zero that is sharp, or has little loss, is the plasmon at 12.23 eV. By axis, the lowest plasmons are: none under 8 eV (a zero at 7.08 eV is too damped) across c and 7.03 eV along c.", "The mean ε₂ of the transitions between bands is already over 1 at 0.3 eV, the lowest energy that is looked at, so no onset is given. A clear window, in which it stays under 1 just above the plasmon, is looked for only where the plasmon lies under 5 eV.", "At 633 nm, by axis, ε is −3.0 + 14i across c and −15 + 12i along c. Depending on the polarisation, it reflects 53% across c and 75% along c, a contrast of 22 points.", "The absorption of a small sphere of it in water has no strong, clear peak between 0.5 and 5 eV, but rises to 125 μm² per μm³ by 5 eV. The sphere's plasmon needs ε₁ near −3.5 and a small ε₂.", "From 7.03 eV to 7.08 eV, ε₁ is negative for one polarisation and positive for another. But to count as hyperbolic it has to be larger in size than ε₂ in both, and no such range is 0.05 eV wide. Within that stretch it comes nearest at 7.06 eV, where ε is −0.05 + 2.2i across c and 0.05 + 1.9i along c."]}, "run_times": {"this_property": ["r²SCAN single point with independent-particle optics (5 atoms, 576 k-points, 77 bands, k·p interpolation between the k-points): 54 s on 4 vCPUs (AMD EPYC)."]}}